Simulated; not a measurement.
{"formula": "C16H8I2N2O2", "space_group": "P2_1/c", "property": "band gap", "method": {"name": "HSE06, without phonons or spin–orbit coupling, but for the values that name the coupling", "program": "dft", "known_error": ""}, "notes": ["HSE06's band edges were sought on its k-mesh, at points where the ground state's bands lie at or near their edges, and where its own levels pointed to a narrower gap. So a place that symmetry doesn't fix is usually taken from those bands, and is only rough.", "The change that spin–orbit coupling makes to the gap is from HSE06 made self-consistent with it.", "Coordinates of k are in the reciprocal axes of the conventional cell."], "structure": {"cell": {"a": 14.037, "b": 4.307, "c": 11.71, "beta": 96.48}, "sites": [["C", "4e", 0.0404, 0.0856, 0.4961], ["C", "4e", 0.095, 0.0972, 0.3948], ["C", "4e", 0.1643, 0.0909, 0.0414], ["C", "4e", 0.1743, 0.1935, 0.9292], ["C", "4e", 0.2302, 0.6125, 0.5986], ["C", "4e", 0.2514, 0.1001, 0.8727], ["C", "4e", 0.307, 0.7062, 0.5416], ["C", "4e", 0.3175, 0.5995, 0.4307], ["H", "4e", 0.062, 0.1827, 0.1581], ["H", "4e", 0.2218, 0.6949, 0.6843], ["H", "4e", 0.2594, 0.1851, 0.7872], ["H", "4e", 0.3596, 0.6354, 0.084], ["O", "4e", 0.0741, 0.545, 0.8039], ["N", "4e", 0.0843, 0.224, 0.0797], ["I", "4e", 0.4349, 0.7474, 0.8496]], "relaxed_in": "r²SCAN+rVV10", "starting_structure": "a measured one from the Crystallography Open Database"}, "values": {"band_gap_eV": 1.53, "gap_type": "indirect", "valence_top_at": "zone-boundary point k = (0.5, 0.5, −0.5)", "conduction_bottom_at": "zone-boundary point k = (0.5, 0, 0)", "least_direct_gap_eV": 1.68, "least_direct_gap_at": "near k = (0, 0.33, 0)", "band_gap_with_spin_orbit_eV": 1.53, "least_direct_gap_with_spin_orbit_eV": 1.68}, "measured": ["Measured on C16H8I2N2O2 (P21/c): optical gap 1.68 eV (film, 20 nm, UV-vis absorption)."], "ground_state": {"method": "r²SCAN+rVV10", "program": "dft", "energy_above_hull_meV_per_atom": 294, "band_gap_eV": 0.99, "band_gap_with_spin_orbit_eV": 0.98, "magnetic_order": "none"}, "run_times": {"this_property": ["HSE06 single point with band energies (60 atoms, 18 k-points, bands at 8 k-points): 61 s on 32 vCPUs (Intel Xeon).", "HSE06 single point with band energies (60 atoms, 6 k-points, bands at 1 k-point): 38 s on 16 vCPUs (Intel Xeon).", "HSE06+SOC single point with band energies (60 atoms, 6 k-points, bands at 1 k-point): 2.2 min on 32 vCPUs (Intel Xeon).", "Together these used 1.9 vCPU-hours."]}}